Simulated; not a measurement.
{"formula": "LaMg2PtIn", "space_group": "I4mm", "property": "optical response and colour of a metal", "method": {"name": "r²SCAN", "program": "dft", "known_error": "In our tests on 21 metals, its reflectance near 633 nm missed the measured one by 4 percentage points in the median, but by 19 to 28 in copper, TiN and AuAl₂, and in an earlier test by 38 in VN."}, "notes": ["The spectrum is that of independent particles, without local fields or spin–orbit coupling. The free electrons' damping isn't calculated, but taken as 0.1 eV. The transitions between bands are smeared by 0.1 eV, and their lifetimes, which would smooth peaks and dips, are left out.", "A reflectance is a flat surface's at normal incidence, and the colour is that of its mirror reflection in daylight. They and ε are means over polarisations. The film is free-standing and has that mean ε, and the sunlight is AM1.5G. The sphere is far smaller than the wavelength, and a value for a range is a mean over photon energy. The dip is the lowest clear local minimum from 390 to 750 nm, and its place is only rough.", "r²SCAN misplaces the f levels of La, so the transitions from or to them are unreliable.", "The lowest plasmon is taken as the first energy at which ε₁ rises through zero with an ε₂ under 2, or under 5 if that zero is sharp. The strongest peak of energy loss can lie far higher. Over 8 eV ε₁ often grazes zero, so the plasmon can be many eV wide, and another zero could have counted. Its energy hasn't been tested against measurement."], "structure": {"cell": {"a": 4.253, "c": 13.238}, "sites": [["La", "2a", 0, 0, 0], ["Mg", "4b", 0, 0.5, 0.2179], ["Pt", "2a", 0, 0, 0.5864], ["In", "2a", 0, 0, 0.3759]], "relaxed_in": "r²SCAN", "starting_structure": "a calculated one from the Open Quantum Materials Database"}, "values": {"unscreened_plasma_energy_of_free_electrons_eV": 4.91, "least_unscreened_plasma_energy_over_polarisations_eV": 3.62, "polarisation_of_plasmon_and_onset": "across c", "lowest_plasmon_eV": 11.52, "interband_onset_eV": null, "reflectance_percent": {"450 nm": 52, "550 nm": 58, "633 nm": 63, "650 nm": 64}, "permittivity_at_633_nm": {"ε1": -7.9, "ε2": 14}, "dip_in_reflectance": {"wavelength_nm": 420, "reflectance_percent": 44}, "interband_ε2": {"0.5 eV": 67, "0.75 eV": 33, "1 eV": 29, "1.25 eV": 30, "1.5 eV": 24, "2 eV": 14, "3 eV": 9.3, "5 eV": 5.1}, "plasmonic_quality_−ε1/ε2_at_633_nm": 0.55, "colour_CIELAB": {"L*": 81, "a*": 0, "b*": 7, "C*": 7}, "sunlight_absorbed_by_an_opaque_piece_percent": 36, "daylight_through_a_10_nm_film_percent": 31, "width_of_hyperbolic_range_eV": 0.0, "absorption_of_a_small_sphere_in_water_um2_per_um3": {"400 to 700 nm": 23, "700 to 1350 nm": 4.9}, "mean_interband_ε2_from_800_to_2500_nm": 34}, "ground_state": {"method": "r²SCAN", "program": "dft", "energy_above_hull_meV_per_atom": 62, "magnetic_order": "none"}, "notes_on_the_results": {"notes": ["The free electrons' plasma energy is 4.91 eV (5.4 across c and 3.6 along c). The plasmon is given for light polarised across c, where the crystal conducts best. With the transitions between bands, the lowest plasmon lies at 11.52 eV, where that polarisation's ε₁ rises through zero and ε₂, with the free electrons' part, is 0.75.", "Up to 8 eV, the mean ε₂ of the transitions between bands has a local peak of 11 at 3.2 eV. For light polarised across c, the ε₂ of the transitions between bands is already over 1 at 0.3 eV, the lowest energy that is looked at, so no onset is given. A clear window, in which it stays under 1 just above the plasmon, is looked for only where the plasmon lies under 5 eV.", "At 633 nm, by axis, ε is −10 + 13i across c and −3.1 + 18i along c. Depending on the polarisation, it reflects 67% across c and 55% along c, a contrast of 11 points by the unrounded values.", "The absorption of a small sphere of it in water has no strong, clear peak between 0.5 and 5 eV, but rises to 101 μm² per μm³ by 5 eV. The sphere's plasmon needs ε₁ near −3.5 and a small ε₂.", "From 2.92 eV to 3.20 eV, ε₁ is negative for one polarisation and positive for another. But to count as hyperbolic it has to be larger in size than ε₂ in both, and no such range is 0.05 eV wide. Within that stretch it comes nearest at 3.04 eV, where ε is −2.3 + 9.2i across c and 2.3 + 11i along c."]}, "run_times": {"this_property": ["r²SCAN single point with independent-particle optics (5 atoms, 512 k-points, 84 bands, k·p interpolation between the k-points): 61 s on 4 vCPUs (AMD EPYC)."]}}